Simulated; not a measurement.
{"formula": "NaPbYBr6", "space_group": "P-31c", "property": "Bader charges", "method": {"name": "r²SCAN+rVV10, with Bader's analysis of the density", "program": "our DFT code", "known_error": "In our tests on over 100 crystals, our DFT code's and VASP's mean charges of an element differed by 0.01 e in the median, and by about 0.3 e at most, in perchlorates, where our DFT code's match a calculation with all the electrons."}, "notes": ["A Bader charge is not an oxidation state: in a salt it's usually smaller, and in an alloy it also counts how the atoms share the space.", "Our own script averages the atoms' charges, and gives any maximum of the density on a bond between two like atoms of a non-metal or metalloid to those atoms.", "The values leave out spin–orbit coupling.", "The remaining notes are on the crystal's structure and ground state.", "The gap of a halide in r²SCAN+rVV10 is typically 25 to 35% too narrow, by our tests.", "With spin–orbit coupling a gap in r²SCAN+rVV10 is usually too narrow, so it needn't be nearer the real one than the gap without."], "structure": {"cell": {"a": 7.248, "c": 12.929}, "sites": [["Na", "2c", "1/3", "2/3", 0.25], ["Pb", "2b", 0, 0, 0], ["Y", "2d", "2/3", "1/3", 0.25], ["Br", "12i", 0.0113, 0.357, 0.6261]], "relaxed_in": "r²SCAN+rVV10", "starting_structure": "a calculated one from the Alexandria database"}, "values": {"mean_charges_e": {"Na": 0.87, "Pb": 1.26, "Y": 2.1, "Br": -0.71}, "mean_basin_volumes_Å3": {"Na": 9.2, "Pb": 25.6, "Y": 14.8, "Br": 40.4}}, "ground_state": {"method": "r²SCAN+rVV10", "program": "our DFT code", "energy_above_hull_meV_per_atom": 21, "magnetic_order": "none"}, "run_times": {"this_property": ["Our DFT code, r²SCAN+rVV10 single point with Bader charges (18 atoms, 75 k-points): 13 s on 16 vCPUs (Intel Xeon)."]}}